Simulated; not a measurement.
{"series": "XPS lines: the O vacancy in a stack of nitrided SiO₂ on the polar faces of 4H-SiC, by its depth at interface 2, the C face, (000-1), of 4H-SiC under nitrided SiO₂", "what_changes": "its depth. The atom with the hole differs too, as each member says", "about": "These values are gathered from the members' own records, and the series may have further members that aren't given here. A pair of members is compared in the methods that have both. The methods disagree on it if two put it in opposite orders, each by more than any stated margin, and it's otherwise too close to tell if one is within that margin. Signs are counted likewise. A percentage is null where the mean size is within the margin. Agreement between methods doesn't show that they're right.", "quantities": [{"quantity": "the change that the defect makes in an atom's O 1s binding energy, in eV, with the defect in charge 0", "methods_and_checks": ["XPS binding energies by ΔSCF in VASP 6.6.1, with plane waves to 420 eV and PAW potentials, in the screened hybrid HSE06, the meta-GGA r²SCAN and the GGA PBEsol, each self-consistent. A binding energy is the total energy with one core electron taken from one atom, less the ground state's, with the atoms held. The valence electrons relax about the hole. The hole is spherical and has no spin, and the other core electrons are frozen, so there are no multiplets, spin–orbit splittings, satellites or widths. The structures were relaxed beforehand in our DFT code's HSE06. The runs have the one k-point (¼, ¼, ¼). The electron leaves the cell, and the hole's periodic images are removed by this study's own solution of Komsa and Pasquarello's model, with the layers' calculated optical permittivities. That leaves a lone hole at its nearest interface, with the thick layer on each side going on for ever, and with any layer of under 8.5 Å between them as it is. No layer has free carriers. The defect has the lowest form that a search found near its site, from starts that were built by rule or proposed by learned potentials. It's named as it was built, and its bonds show what it became. Only a few of the added and near atoms have a hole. Most near ones were picked for a bond to an added atom or for the largest change of their potential in our DFT code, so they aren't typical. Each charge has the spin that a search for lower electronic states found in our DFT code, and keeps it with the hole. Of the charges that stayed at the defect, those given are up to three that HSE06 has lowest as the Fermi level crosses the gap of 4H-SiC, with the one at its top, and the neutral one of a bare O vacancy. None under −4 was tried, and those over +4 only for some impurities and added protons. The defect's own images are removed by that model too, with static permittivities, and its cell is lined up with the clean stack at the far atoms. Each binding energy is calculated as a difference from the same line in a gas, and put on an absolute scale by the measured O 1s at 539.9 eV in H₂O (as given in Huang, J. Chem. Theory Comput., 20, 7990, 2024). A shift uses no measured value. The valence edge of 4H-SiC is its bulk's, at the layer's middle in the clean stack, in each functional's own bands, and a crystal's includes spin–orbit coupling. Its distance from this cell's last filled level is our DFT code's, with r²SCAN's for PBEsol. A measurement from the Fermi level is higher by that level's height over the edge. Against measurements, this study's HSE06 values (r²SCAN's at metals) were off on average by 0.32 eV (28.4%) in 55 shifts of atoms at interfaces or defects (with the right sign in 50 of the 51 of 0.3 eV or more), 0.33 eV (12.1%) in 16 shifts between layers (with the right sign in 16 of the 16 of 0.3 eV or more) and 0.42 eV (42% of a typical shift of 1 eV) in 38 lines counted from another element's or from a metal's Fermi level. Our marks are 25% with nine right signs in ten for each of the first two groups, and 0.5 eV for the third. By those, the first misses. Without GeO₂'s values, whose miss led us to change Ge's PAW file, the first group was 0.29 eV (26.6%) off, and the first misses. 49 more measured values have no calculated one. A measured peak's assignment to a bonding is itself often inferred, and some were measured on another shell, as Ga's and Ge's 3d. Of the shifts in the first two groups, O's 12 were 0.50 eV (32.1%) off. As a test of the frozen core, HSE06's shifts between gas molecules were set against all-electron ΔSCF in PySCF: O 1s was, on average over 15 shifts, 0.02 eV (1%) off. Each value is one atom's, in one small model, and atoms of one bonding differ by a few tenths of an eV in a glass. The core is frozen but for the hole."], "members": [{"member": "a vacancy of O (built at O235), 5.4 Å into the amorphous SiO₂ from interface 2: O278, 4.3 Å from the defect's centre, with bonds to two Si", "HSE06": -0.06, "r²SCAN": -0.06, "PBEsol": -0.06}, {"member": "a vacancy of O (built at O259), 4.3 Å into the amorphous SiO₂ from interface 2: O248, 4.8 Å from the defect's centre, with bonds to two Si", "HSE06": -0.01, "r²SCAN": -0.01, "PBEsol": 0.0}, {"member": "a vacancy of O (built at O248), 3.4 Å into the amorphous SiO₂ from interface 2: O271, 2.2 Å from the defect's centre, with bonds to two Si", "HSE06": 0.03, "r²SCAN": 0.03, "PBEsol": 0.02}, {"member": "a vacancy of O (built at O274), 2.3 Å into the amorphous SiO₂ from interface 2: O258, 4.8 Å from the defect's centre, with bonds to two Si", "HSE06": -0.01, "r²SCAN": -0.01, "PBEsol": -0.01}, {"member": "a vacancy of O (built at O222), 1.5 Å into the amorphous SiO₂ from interface 2: O274, 2.4 Å from the defect's centre, with bonds to two Si", "HSE06": -0.2, "r²SCAN": -0.19, "PBEsol": -0.18}], "agreement": {"margin": 0.1, "all methods": {"on_each_member's_sign": {"agree": 1, "disagree": 0, "too_close_to_tell": 4}, "on_each_pair's_order": {"agree": 4, "disagree": 0, "too_close_to_tell": 6}}, "r²SCAN against HSE06": {"on_each_member's_sign": {"agree": 1, "disagree": 0, "too_close_to_tell": 4}, "on_each_pair's_order": {"agree": 4, "disagree": 0, "too_close_to_tell": 6}, "mean_difference": 0.002, "mean_absolute_difference_as_percent_of_the_mean_size": null, "mean_absolute_difference_in_changes_between_members_as_percent_of_their_mean_size": 3.9}, "PBEsol against HSE06": {"on_each_member's_sign": {"agree": 1, "disagree": 0, "too_close_to_tell": 4}, "on_each_pair's_order": {"agree": 4, "disagree": 0, "too_close_to_tell": 6}, "mean_difference": 0.004, "mean_absolute_difference_as_percent_of_the_mean_size": null, "mean_absolute_difference_in_changes_between_members_as_percent_of_their_mean_size": 13.7}}}, {"quantity": "the change that the defect makes in an atom's Si 2p binding energy, in eV, with the defect in charge 0", "methods_and_checks": ["XPS binding energies by ΔSCF in VASP 6.6.1, with plane waves to 420 eV and PAW potentials, in the screened hybrid HSE06, the meta-GGA r²SCAN and the GGA PBEsol, each self-consistent. A binding energy is the total energy with one core electron taken from one atom, less the ground state's, with the atoms held. The valence electrons relax about the hole. The hole is spherical and has no spin, and the other core electrons are frozen, so there are no multiplets, spin–orbit splittings, satellites or widths. The structures were relaxed beforehand in our DFT code's HSE06. The runs have the one k-point (¼, ¼, ¼). The electron leaves the cell, and the hole's periodic images are removed by this study's own solution of Komsa and Pasquarello's model, with the layers' calculated optical permittivities. That leaves a lone hole at its nearest interface, with the thick layer on each side going on for ever, and with any layer of under 8.5 Å between them as it is. No layer has free carriers. The defect has the lowest form that a search found near its site, from starts that were built by rule or proposed by learned potentials. It's named as it was built, and its bonds show what it became. Only a few of the added and near atoms have a hole. Most near ones were picked for a bond to an added atom or for the largest change of their potential in our DFT code, so they aren't typical. Each charge has the spin that a search for lower electronic states found in our DFT code, and keeps it with the hole. Of the charges that stayed at the defect, those given are up to three that HSE06 has lowest as the Fermi level crosses the gap of 4H-SiC, with the one at its top, and the neutral one of a bare O vacancy. None under −4 was tried, and those over +4 only for some impurities and added protons. The defect's own images are removed by that model too, with static permittivities, and its cell is lined up with the clean stack at the far atoms. Each binding energy is calculated as a difference from the same line in a gas, and put on an absolute scale by the measured Si 2p at 107.3 eV in SiH₄ (as given in Ozaki, arXiv:1607.05544, 2016). A shift uses no measured value. The valence edge of 4H-SiC is its bulk's, at the layer's middle in the clean stack, in each functional's own bands, and a crystal's includes spin–orbit coupling. Its distance from this cell's last filled level is our DFT code's, with r²SCAN's for PBEsol. A measurement from the Fermi level is higher by that level's height over the edge. Against measurements, this study's HSE06 values (r²SCAN's at metals) were off on average by 0.32 eV (28.4%) in 55 shifts of atoms at interfaces or defects (with the right sign in 50 of the 51 of 0.3 eV or more), 0.33 eV (12.1%) in 16 shifts between layers (with the right sign in 16 of the 16 of 0.3 eV or more) and 0.42 eV (42% of a typical shift of 1 eV) in 38 lines counted from another element's or from a metal's Fermi level. Our marks are 25% with nine right signs in ten for each of the first two groups, and 0.5 eV for the third. By those, the first misses. Without GeO₂'s values, whose miss led us to change Ge's PAW file, the first group was 0.29 eV (26.6%) off, and the first misses. 49 more measured values have no calculated one. A measured peak's assignment to a bonding is itself often inferred, and some were measured on another shell, as Ga's and Ge's 3d. Of the shifts in the first two groups, Si's 36 were 0.20 eV (10.8%) off. As a test of the frozen core, HSE06's shifts between gas molecules were set against all-electron ΔSCF in PySCF: Si 2p was, on average over 5 shifts, 0.26 eV (12%) too large. Each value is one atom's, in one small model, and atoms of one bonding differ by a few tenths of an eV in a glass. The core is frozen but for the hole."], "members": [{"member": "a vacancy of O (built at O235), 5.4 Å into the amorphous SiO₂ from interface 2: Si197, 1.4 Å from the defect's centre, with bonds to three O and one Si", "HSE06": -0.56, "r²SCAN": -0.61, "PBEsol": -0.52}, {"member": "a vacancy of O (built at O235), 5.4 Å into the amorphous SiO₂ from interface 2: Si218, 1.4 Å from the defect's centre, with bonds to three O and one Si", "HSE06": -0.49, "r²SCAN": -0.56, "PBEsol": -0.47}, {"member": "a vacancy of O (built at O259), 4.3 Å into the amorphous SiO₂ from interface 2: Si200, 1.3 Å from the defect's centre, with bonds to three O and one Si", "HSE06": -0.59, "r²SCAN": -0.64, "PBEsol": -0.54}, {"member": "a vacancy of O (built at O259), 4.3 Å into the amorphous SiO₂ from interface 2: Si212, 1.4 Å from the defect's centre, with bonds to three O and one Si", "HSE06": -0.64, "r²SCAN": -0.69, "PBEsol": -0.61}, {"member": "a vacancy of O (built at O248), 3.4 Å into the amorphous SiO₂ from interface 2: Si191, 1.2 Å from the defect's centre, with bonds to three O and one Si", "HSE06": -0.49, "r²SCAN": -0.55, "PBEsol": -0.45}, {"member": "a vacancy of O (built at O248), 3.4 Å into the amorphous SiO₂ from interface 2: Si206, 1.4 Å from the defect's centre, with bonds to three O and one Si", "HSE06": -0.53, "r²SCAN": -0.58, "PBEsol": -0.49}, {"member": "a vacancy of O (built at O274), 2.3 Å into the amorphous SiO₂ from interface 2: Si194, 1.4 Å from the defect's centre, with bonds to two O, one C and one Si", "HSE06": -0.48, "r²SCAN": -0.54, "PBEsol": -0.45}, {"member": "a vacancy of O (built at O274), 2.3 Å into the amorphous SiO₂ from interface 2: Si200, 1.5 Å from the defect's centre, with bonds to three O and one Si", "HSE06": -0.86, "r²SCAN": -0.91, "PBEsol": -0.81}, {"member": "a vacancy of O (built at O222), 1.5 Å into the amorphous SiO₂ from interface 2: Si194, 1.4 Å from the defect's centre, with bonds to two O, one C and one Si", "HSE06": -0.67, "r²SCAN": -0.73, "PBEsol": -0.64}, {"member": "a vacancy of O (built at O222), 1.5 Å into the amorphous SiO₂ from interface 2: Si217, 1.5 Å from the defect's centre, with bonds to two O, one C and one Si", "HSE06": -0.74, "r²SCAN": -0.79, "PBEsol": -0.71}, {"member": "a vacancy of O (built at O233), 0.6 Å into the amorphous SiO₂ from interface 2: Si192, 1.0 Å from the defect's centre, with bonds to three O and one C", "HSE06": -0.04, "r²SCAN": -0.06, "PBEsol": -0.04}, {"member": "a vacancy of O (built at O233), 0.6 Å into the amorphous SiO₂ from interface 2: Si28, 2.5 Å from the defect's centre, with bonds to two C and two N", "HSE06": 0.34, "r²SCAN": 0.33, "PBEsol": 0.32}], "agreement": {"margin": 0.1, "all methods": {"on_each_member's_sign": {"agree": 11, "disagree": 0, "too_close_to_tell": 1}, "on_each_pair's_order": {"agree": 44, "disagree": 0, "too_close_to_tell": 22}}, "r²SCAN against HSE06": {"on_each_member's_sign": {"agree": 11, "disagree": 0, "too_close_to_tell": 1}, "on_each_pair's_order": {"agree": 45, "disagree": 0, "too_close_to_tell": 21}, "mean_difference": -0.0483, "mean_absolute_difference_as_percent_of_the_mean_size": 9.0, "mean_absolute_difference_in_changes_between_members_as_percent_of_their_mean_size": 5.2}, "PBEsol against HSE06": {"on_each_member's_sign": {"agree": 11, "disagree": 0, "too_close_to_tell": 1}, "on_each_pair's_order": {"agree": 44, "disagree": 0, "too_close_to_tell": 22}, "mean_difference": 0.0283, "mean_absolute_difference_as_percent_of_the_mean_size": 5.9, "mean_absolute_difference_in_changes_between_members_as_percent_of_their_mean_size": 6.6}}}, {"quantity": "the change that the defect makes in an atom's O 1s binding energy, in eV, with the defect in charge +2", "methods_and_checks": ["XPS binding energies by ΔSCF in VASP 6.6.1, with plane waves to 420 eV and PAW potentials, in the screened hybrid HSE06, the meta-GGA r²SCAN and the GGA PBEsol, each self-consistent. A binding energy is the total energy with one core electron taken from one atom, less the ground state's, with the atoms held. The valence electrons relax about the hole. The hole is spherical and has no spin, and the other core electrons are frozen, so there are no multiplets, spin–orbit splittings, satellites or widths. The structures were relaxed beforehand in our DFT code's HSE06. The runs have the one k-point (¼, ¼, ¼). The electron leaves the cell, and the hole's periodic images are removed by this study's own solution of Komsa and Pasquarello's model, with the layers' calculated optical permittivities. That leaves a lone hole at its nearest interface, with the thick layer on each side going on for ever, and with any layer of under 8.5 Å between them as it is. No layer has free carriers. The defect has the lowest form that a search found near its site, from starts that were built by rule or proposed by learned potentials. It's named as it was built, and its bonds show what it became. Only a few of the added and near atoms have a hole. Most near ones were picked for a bond to an added atom or for the largest change of their potential in our DFT code, so they aren't typical. Each charge has the spin that a search for lower electronic states found in our DFT code, and keeps it with the hole. Of the charges that stayed at the defect, those given are up to three that HSE06 has lowest as the Fermi level crosses the gap of 4H-SiC, with the one at its top, and the neutral one of a bare O vacancy. None under −4 was tried, and those over +4 only for some impurities and added protons. The defect's own images are removed by that model too, with static permittivities, and its cell is lined up with the clean stack at the far atoms. Each binding energy is calculated as a difference from the same line in a gas, and put on an absolute scale by the measured O 1s at 539.9 eV in H₂O (as given in Huang, J. Chem. Theory Comput., 20, 7990, 2024). A shift uses no measured value. The valence edge of 4H-SiC is its bulk's, at the layer's middle in the clean stack, in each functional's own bands, and a crystal's includes spin–orbit coupling. Its distance from this cell's last filled level is our DFT code's, with r²SCAN's for PBEsol. A measurement from the Fermi level is higher by that level's height over the edge. Against measurements, this study's HSE06 values (r²SCAN's at metals) were off on average by 0.32 eV (28.4%) in 55 shifts of atoms at interfaces or defects (with the right sign in 50 of the 51 of 0.3 eV or more), 0.33 eV (12.1%) in 16 shifts between layers (with the right sign in 16 of the 16 of 0.3 eV or more) and 0.42 eV (42% of a typical shift of 1 eV) in 38 lines counted from another element's or from a metal's Fermi level. Our marks are 25% with nine right signs in ten for each of the first two groups, and 0.5 eV for the third. By those, the first misses. Without GeO₂'s values, whose miss led us to change Ge's PAW file, the first group was 0.29 eV (26.6%) off, and the first misses. 49 more measured values have no calculated one. A measured peak's assignment to a bonding is itself often inferred, and some were measured on another shell, as Ga's and Ge's 3d. Of the shifts in the first two groups, O's 12 were 0.50 eV (32.1%) off. As a test of the frozen core, HSE06's shifts between gas molecules were set against all-electron ΔSCF in PySCF: O 1s was, on average over 15 shifts, 0.02 eV (1%) off. Each value is one atom's, in one small model, and atoms of one bonding differ by a few tenths of an eV in a glass. The core is frozen but for the hole."], "members": [{"member": "a vacancy of O (built at O259), 4.3 Å into the amorphous SiO₂ from interface 2: O248, 4.4 Å from the defect's centre, with bonds to three Si", "note": "With the defect in charge +2, Si200 lies 1.3 Å from its own site in the clean stack.", "HSE06": 3.42, "r²SCAN": 3.37, "PBEsol": 3.21}, {"member": "a vacancy of O (built at O274), 2.3 Å into the amorphous SiO₂ from interface 2: O258, 4.5 Å from the defect's centre, with bonds to three Si", "HSE06": 3.76, "r²SCAN": 3.71, "PBEsol": 3.54}, {"member": "a vacancy of O (built at O222), 1.5 Å into the amorphous SiO₂ from interface 2: O274, 1.8 Å from the defect's centre, with bonds to two Si", "HSE06": 2.18, "r²SCAN": 2.09, "PBEsol": 1.93}], "agreement": {"margin": 0.1, "all methods": {"on_each_member's_sign": {"agree": 3, "disagree": 0}, "on_each_pair's_order": {"agree": 3, "disagree": 0}}, "r²SCAN against HSE06": {"on_each_member's_sign": {"agree": 3, "disagree": 0}, "on_each_pair's_order": {"agree": 3, "disagree": 0}, "mean_difference": -0.0633, "mean_absolute_difference_as_percent_of_the_mean_size": 2.0, "mean_absolute_difference_in_changes_between_members_as_percent_of_their_mean_size": 2.5}, "PBEsol against HSE06": {"on_each_member's_sign": {"agree": 3, "disagree": 0}, "on_each_pair's_order": {"agree": 3, "disagree": 0}, "mean_difference": -0.227, "mean_absolute_difference_as_percent_of_the_mean_size": 7.3, "mean_absolute_difference_in_changes_between_members_as_percent_of_their_mean_size": 2.5}}}, {"quantity": "the change that the defect makes in an atom's Si 2p binding energy, in eV, with the defect in charge +2", "methods_and_checks": ["XPS binding energies by ΔSCF in VASP 6.6.1, with plane waves to 420 eV and PAW potentials, in the screened hybrid HSE06, the meta-GGA r²SCAN and the GGA PBEsol, each self-consistent. A binding energy is the total energy with one core electron taken from one atom, less the ground state's, with the atoms held. The valence electrons relax about the hole. The hole is spherical and has no spin, and the other core electrons are frozen, so there are no multiplets, spin–orbit splittings, satellites or widths. The structures were relaxed beforehand in our DFT code's HSE06. The runs have the one k-point (¼, ¼, ¼). The electron leaves the cell, and the hole's periodic images are removed by this study's own solution of Komsa and Pasquarello's model, with the layers' calculated optical permittivities. That leaves a lone hole at its nearest interface, with the thick layer on each side going on for ever, and with any layer of under 8.5 Å between them as it is. No layer has free carriers. The defect has the lowest form that a search found near its site, from starts that were built by rule or proposed by learned potentials. It's named as it was built, and its bonds show what it became. Only a few of the added and near atoms have a hole. Most near ones were picked for a bond to an added atom or for the largest change of their potential in our DFT code, so they aren't typical. Each charge has the spin that a search for lower electronic states found in our DFT code, and keeps it with the hole. Of the charges that stayed at the defect, those given are up to three that HSE06 has lowest as the Fermi level crosses the gap of 4H-SiC, with the one at its top, and the neutral one of a bare O vacancy. None under −4 was tried, and those over +4 only for some impurities and added protons. The defect's own images are removed by that model too, with static permittivities, and its cell is lined up with the clean stack at the far atoms. Each binding energy is calculated as a difference from the same line in a gas, and put on an absolute scale by the measured Si 2p at 107.3 eV in SiH₄ (as given in Ozaki, arXiv:1607.05544, 2016). A shift uses no measured value. The valence edge of 4H-SiC is its bulk's, at the layer's middle in the clean stack, in each functional's own bands, and a crystal's includes spin–orbit coupling. Its distance from this cell's last filled level is our DFT code's, with r²SCAN's for PBEsol. A measurement from the Fermi level is higher by that level's height over the edge. Against measurements, this study's HSE06 values (r²SCAN's at metals) were off on average by 0.32 eV (28.4%) in 55 shifts of atoms at interfaces or defects (with the right sign in 50 of the 51 of 0.3 eV or more), 0.33 eV (12.1%) in 16 shifts between layers (with the right sign in 16 of the 16 of 0.3 eV or more) and 0.42 eV (42% of a typical shift of 1 eV) in 38 lines counted from another element's or from a metal's Fermi level. Our marks are 25% with nine right signs in ten for each of the first two groups, and 0.5 eV for the third. By those, the first misses. Without GeO₂'s values, whose miss led us to change Ge's PAW file, the first group was 0.29 eV (26.6%) off, and the first misses. 49 more measured values have no calculated one. A measured peak's assignment to a bonding is itself often inferred, and some were measured on another shell, as Ga's and Ge's 3d. Of the shifts in the first two groups, Si's 36 were 0.20 eV (10.8%) off. As a test of the frozen core, HSE06's shifts between gas molecules were set against all-electron ΔSCF in PySCF: Si 2p was, on average over 5 shifts, 0.26 eV (12%) too large. Each value is one atom's, in one small model, and atoms of one bonding differ by a few tenths of an eV in a glass. The core is frozen but for the hole."], "members": [{"member": "a vacancy of O (built at O259), 4.3 Å into the amorphous SiO₂ from interface 2: Si200, 2.9 Å from the defect's centre, with bonds to four O", "note": "With the defect in charge +2, Si200 lies 1.3 Å from its own site in the clean stack.", "HSE06": 2.33, "r²SCAN": 2.28}, {"member": "a vacancy of O (built at O274), 2.3 Å into the amorphous SiO₂ from interface 2: Si200, 2.8 Å from the defect's centre, with bonds to four O", "HSE06": 2.25, "r²SCAN": 2.2, "PBEsol": 2.12}], "agreement": {"margin": 0.1, "all methods": {"on_each_member's_sign": {"agree": 2, "disagree": 0}, "on_each_pair's_order": {"agree": 0, "disagree": 0, "too_close_to_tell": 1}}, "r²SCAN against HSE06": {"on_each_member's_sign": {"agree": 2, "disagree": 0}, "on_each_pair's_order": {"agree": 0, "disagree": 0, "too_close_to_tell": 1}, "mean_difference": -0.05, "mean_absolute_difference_as_percent_of_the_mean_size": 2.2, "mean_absolute_difference_in_changes_between_members_as_percent_of_their_mean_size": null}}}]}